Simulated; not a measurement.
{"step": "H2* → 2 H*", "covered_by": "Cl*, 6 in the cell, or 5.7 a nm²", "face": "δ-Ni₂Si(100)", "about": "Part of a network of reactions for the thermal atomic layer deposition of Ni2Si on itself. The slab was cut from the crystal at rev-vdW-DF2's lattice (a = 5.016, b = 3.715, c = 7.040 Å), and is 6.9 Å thick, with its lowest 44% of atoms held and Ni outermost. In rev-vdW-DF2 it had the lowest surface energy, by only 1 to 3%, of 57 endings of 9 low-index faces that aren't polar, each in its smallest cell, at chemical potentials midway between those of the film's equilibria with its two neighbouring solids. In rev-vdW-DF2's tests of this slab with Cl, CO and an adatom, a finer k-mesh than the energies' moved an energy of adsorption by up to 0.007 eV (0.5%), a wider cell (where the site was the same) by 0.009 eV (0.7%), and more held layers by 0.07 eV (5.0%), where the percentages are of those energies' mean size. The film is taken to be this form of the crystal, though it may grow in another, or be amorphous.", "method": "Plane-wave PAW DFT in our DFT code. rev-vdW-DF2 made the structures and vibrations, from starts that learned potentials proposed, and r²SCAN+rVV10, optB88-vdW and RPBE are single points on those structures. optB88-vdW is close kin to rev-vdW-DF2, so their agreement shows little. RPBE has no dispersion, so it binds large fragments too weakly, to the slab and to each other. A star marks what is adsorbed. Energies are electronic, with no zero-point energy unless they say so. PET-MAD ran with D3 dispersion. The slab is Ni48Si24, with its lowest 32 atoms held, in a cell of 1.05 nm² by 22.5 Å, with a dipole correction. Its k-mesh is 2×2 shifted for structures and 3×3 for energies, which are extrapolated from a Gaussian smearing of 0.2 eV. Each energy had a search for lower electronic states. rev-vdW-DF2's also tested for a magnet, and the other methods have spin only where it found one. In a bond or a structure the slab's atoms are marked (s) and the layer's (l), and z is from the slab's highest atom under the layer alone. Atoms count as bonded within 1.22 times the sum of their covalent radii plus 0.1 Å, and hollows of different stacking aren't told apart. Wavenumbers are with the slab held still, so by the reduced mass the stretch of a bond to one of its atoms is too low, by up to about half where that atom is much the lighter. The layer is held still too, so the stretch of a heavy atom's bond to one of its light atoms can be several times too low. The layer's copies are spectators, and whatever the equation names is added to them. Every structure has that same count, which stay whole on the slab but are arranged anew, and its energy is taken against the layer alone, as its own search arranged it, which needn't be the lowest way. What is added can squeeze the spectators into the rest of a small cell, which can cost more than on a wide face at this coverage. Only a metal atom that is added, bare or in a complex, may bond to spectators, and not if one of its ligands is their like. Any other bond to one counts as another species, and so as another step. Whether such a layer would form, or last at a process's temperature, isn't tested here. Each reactant and product is at its lowest found, in a cell of its own with the whole layer. But H2* was sought by landing the free molecule, so a lower form may lie behind a barrier. A path may pass through such a form, and the values still count from the given one.", "the_layer_alone_in_rev-vdW-DF2": {"copies_by_their_bonds": {"Cl to 2 Ni": 4, "Cl to 1 Ni and 1 Si": 2}}, "search": "The learned potential PET-MAD began 18 scans and 40 guesses with the bonds half made, tried tops in 64 further arrangements of the spectators, and refined the lowest. DFT tried 3 of its lowest paths, and a lower one may exist. Moves between sites, of the spectators too, are taken to be faster than the step.", "known_errors": ["Against 15 barriers of small molecules on Ru, Rh, Ir and NiAl, derived from measurements (three are those of functionals that match molecular beams, one of them RPBE), the mean absolute error was 0.41 eV (46% of the mean size) in rev-vdW-DF2, 0.50 (55%) in r²SCAN+rVV10, 0.35 (39%) in optB88-vdW and 0.16 (18%) in RPBE. On average rev-vdW-DF2 put the 7 from the gas 0.56 eV (77%) too low, the 5 splittings on the surface 0.29 eV (31%) too low and the 3 recombinations 0.28 eV (22%) too high. In rev-vdW-DF2, 29 differences between them of over 0.2 eV (0.87 on average) were 58% off, and 86% had the right sign. So rev-vdW-DF2 missed our pass mark (0.2 eV and 25%, with differences under 50% off and 85% right in sign). RPBE met it. Trends between faces are barely tested. No measured case had a halogen, a precursor or a large ligand, or was on Mo or a silicide.", "That check is of clean faces. Among spectators only two values were checked, water's binding among O on Ru and CO's barrier to burning among O on Rh (with 0.44 of a layer, against the measured 0.5), and the mean absolute error was 0.18 eV (20% of the mean size) in rev-vdW-DF2, 0.33 (37%) in r²SCAN+rVV10, 0.18 (21%) in optB88-vdW and 0.27 (30%) in RPBE. These are too few for a pass.", "A lower arrangement may exist. A fragment that is no step's reactant has seldom had such a start.", "Of 161 random states and tops on covered faces, a search twice as long from another seed found one lower by over 0.1 eV for 29 (18%), by 1.12 eV at most, and only a higher one for 25. It found one for 1 of the 2 that had none.", "In 14 random cases with no spin in the narrower cells, VASP's r²SCAN+rVV10 gave the saddles' heights over their two ends within 0.008 eV of this program's on average (1.0% of their mean size), and 0.04 eV at worst."], "outcome": "The top is a saddle that was converged on DFT's forces, with a negative curvature along its mode. DFT relaxations from its two sides gave the structures before and after it. Those could stop at 0.05 eV/Å, so either may be a shelf and no true minimum.", "top_above_the_reactants_eV": {"covered": {"rev-vdW-DF2": 0.44, "r²SCAN+rVV10": 0.44, "optB88-vdW": 0.5, "RPBE": 0.47, "range": "0.06 eV, 13% of their mean size (0.06 eV without RPBE)"}, "clean": {"rev-vdW-DF2": 0.44, "r²SCAN+rVV10": 0.41, "optB88-vdW": 0.48, "RPBE": 0.48}}, "top_above_the_free_molecule_eV": {"covered": {"rev-vdW-DF2": -0.1, "r²SCAN+rVV10": -0.3, "optB88-vdW": 0.0, "RPBE": 0.18, "range": "0.48 eV, 331% of their mean size (0.30 eV without RPBE)", "signs": "differ, but only by RPBE's"}, "clean": {"rev-vdW-DF2": -0.14, "r²SCAN+rVV10": -0.32, "optB88-vdW": -0.04, "RPBE": 0.1}}, "top_above_the_products_eV": {"covered": {"rev-vdW-DF2": 0.45, "r²SCAN+rVV10": 0.48, "optB88-vdW": 0.46, "RPBE": 0.49, "range": "0.04 eV, 9% of their mean size (0.03 eV without RPBE)"}, "clean": {"rev-vdW-DF2": 0.4, "r²SCAN+rVV10": 0.37, "optB88-vdW": 0.4, "RPBE": 0.47}}, "reaction_energy_eV": {"covered": {"rev-vdW-DF2": -0.01, "r²SCAN+rVV10": -0.04, "optB88-vdW": 0.03, "RPBE": -0.02, "range": "0.07 eV, of values near zero (0.07 eV without RPBE)", "signs": "too near zero to tell"}, "clean": {"rev-vdW-DF2": 0.04, "r²SCAN+rVV10": 0.05, "optB88-vdW": 0.09, "RPBE": 0.01}}, "rise_of_the_top_from_the_clean_face_eV": {"rev-vdW-DF2": 0.04, "r²SCAN+rVV10": 0.01, "optB88-vdW": 0.04, "RPBE": 0.08, "range": "0.07 eV, of values near zero (0.03 eV without RPBE)", "signs": "too near zero to tell"}, "entrance": "PET-MAD pressed the molecule through the layer onto the slab and lifted it off in several ways, and DFT relaxed only the highest point of the lowest one or two, with the height of its centre held and springs that keep its bonds from stretching far, which can raise it. A point whose layer then moved by over 0.8 Å is passed over, so the easiest way in may be lower. It lay 2.3 Å from the slab, and at 0.00 eV against the free molecule in rev-vdW-DF2. So no clear barrier over the gas was seen, but the potential may hide one further in. The layer moved by up to 0.3 Å in that relaxation, so a point further in may lie higher.", "rates": {"about": "By transition-state theory, at kT/h over the highest in free energy of the top and the two sides, with no tunnelling, diffusion or count of equivalent paths. Where two fragments meet, a constant is per site, and is to be multiplied by both coverages. The adsorbate's atoms vibrate harmonically on a rigid slab, with imaginary modes and those under 50 cm⁻¹ raised to that, which understates the entropy of what is loosely bound. They leave out the layer's own vibrations and the entropy of its arrangements.", "°C": [200, 300, 400], "forward": {"rev-vdW-DF2_zero_point_change_to_the_top_eV": -0.1, "rev-vdW-DF2_prefactor_over_the_top_at_300_°C_per_s": "4.4e+12", "log10_rate_constant_per_s": {"rev-vdW-DF2": [9.0, 9.7, 10.2], "r²SCAN+rVV10": [9.0, 9.7, 10.1], "optB88-vdW": [8.4, 9.2, 9.7], "RPBE": [8.7, 9.4, 9.9], "range": [0.6, 0.5, 0.5], "range_without_RPBE": [0.6, 0.5, 0.5]}}, "backward": {"rev-vdW-DF2_zero_point_change_to_the_top_eV": -0.05, "rev-vdW-DF2_prefactor_over_the_top_at_300_°C_per_s": "1.2e+13", "log10_rate_constant_per_s": {"rev-vdW-DF2": [8.7, 9.5, 10.1], "r²SCAN+rVV10": [8.4, 9.3, 9.9], "optB88-vdW": [8.6, 9.4, 10.0], "RPBE": [8.3, 9.2, 9.8], "range": [0.4, 0.3, 0.3], "range_without_RPBE": [0.3, 0.2, 0.2]}}, "from_the_gas": {"about": "Of an ideal gas that is trapped at every collision, and then either leaves or takes this step, on 15 sites a nm². It assumes a free way to where the path begins, which may be a ready hole in the layer, so the real chance may be orders of magnitude lower.", "collisions_per_site_and_s_at_10_Pa": [57000.0, 52000.0, 48000.0], "log10_chance_per_collision_if_the_way_in_is_free": {"rev-vdW-DF2": [-0.6, -0.8, -0.8], "r²SCAN+rVV10": [0.0, 0.0, -0.1], "optB88-vdW": [-1.7, -1.6, -1.6], "RPBE": [-3.5, -3.2, -2.9], "range": [3.5, 3.2, 2.8], "range_without_RPBE": [1.7, 1.6, 1.5]}}}, "in_rev-vdW-DF2": {"apart": {"H2*": "H to 1 Ni (×2)", "H*": "H to 2 Ni"}, "along_the_path": {"before": {"eV_against_the_top_on_the_structures_mesh": -0.17, "parting_H1–H2_Å": 0.86, "bonded": "H to 1 Ni (×2)"}, "top": {"eV_against_the_top_on_the_structures_mesh": 0.0, "parting_H1–H2_Å": 1.32, "bonded": "H to 1 Ni (×2)"}, "after": {"eV_against_the_top_on_the_structures_mesh": -0.28, "parting_H1–H2_Å": 2.22, "bonded": "H to 2 Ni; H to 1 Ni and 1 Si"}}, "at_the_top": {"bonds_to_the_slab_Å": {"H1–Ni(s)": [1.57], "H2–Ni(s)": [1.5]}, "bader_charge_e": -0.12, "bader_charges_e": {"H1": -0.07, "H2": -0.05}, "work_function_eV": {"the_layer_alone": 5.86, "with_it": 5.75}, "wavenumbers_cm-1": "841i 328 472 497 1550 1857", "to_the_nearest_spectators_Å": ["H1–Cl(l) 3.32", "H1–Cl(l) 3.69", "H1–Cl(l) 3.69"], "structure_Å": "H1 0.00 0.00 0.76; H2 0.90 0.96 0.86; Ni(s) 0.57 0.60 -0.56; Cl(l) -2.24 -2.36 1.43; Cl(l) 2.69 -2.42 1.48; Cl(l) -2.56 2.56 1.48"}}, "run_times": ["a search for a fragment's layers with the learned potential PET-MAD (86 atoms): 2,637 s on 16 vCPUs (AMD EPYC).", "anneals by molecular dynamics, and relaxations with a learned potential, and not DFT (78 atoms): 63 s on one shared H100.", "relaxations with a learned potential, and not DFT (78 atoms): 1 s on one shared H100.", "rev-vdW-DF2 relaxation of a slab in our DFT code, 4 runs (78 atoms): 54 to 76 s each on 16 vCPUs (AMD EPYC).", "rev-vdW-DF2 single point on a slab in our DFT code, with a search for lower electronic states, 3 runs (78 to 80 atoms): 32 to 608 s each on 16 vCPUs (AMD EPYC, Intel Xeon).", "a search for a fragment's poses with the learned potential PET-MAD (74 atoms): 314 s on 16 vCPUs (AMD EPYC).", "a search for a step's saddles with the learned potential PET-MAD, 2 runs (74 to 80 atoms): 537 to 864 s each on 16 vCPUs (AMD EPYC).", "a search for a fragment's poses among spectators with the learned potential PET-MAD (80 atoms): 314 s on 16 vCPUs (AMD EPYC).", "rev-vdW-DF2 search for a saddle and its ends in our DFT code, with the learned potential PET-MAD choosing the steps (80 atoms): 647 s on 16 vCPUs (Intel Xeon).", "r²SCAN+rVV10 single point on a slab in our DFT code, with a search for lower electronic states, 2 runs (78 to 80 atoms): 160 to 183 s each on 16 vCPUs (AMD EPYC).", "optB88-vdW single point on a slab in our DFT code, with a search for lower electronic states, 2 runs (78 to 80 atoms): 41 to 127 s each on 16 vCPUs (AMD EPYC, Intel Xeon).", "RPBE single point on a slab in our DFT code, with a search for lower electronic states, 2 runs (78 to 80 atoms): 44 to 54 s each on 16 vCPUs (AMD EPYC, Intel Xeon).", "rev-vdW-DF2 force constants of an adsorbate by finite differences in our DFT code (80 atoms): 148 s on 16 vCPUs (AMD EPYC)."]}